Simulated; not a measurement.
{"formula": "CsHgNiF6", "space_group": "Imma", "property": "effective masses", "method": {"name": "r²SCAN+U without spin–orbit coupling or phonons, as the bare bands' conductivity masses, averaged over each edge's carriers at 300 K", "program": "The DFT code and BoltzTraP2 26.3.1"}, "notes": ["A carrier's mass is the harmonic mean over directions.", "The distance to the next band is the least at one k-point, among the states within 0.1 eV of the edge.", "The moments are held in their order, which a real crystal may have lost at 300 K. Another order, even of nearly the same energy, can halve or double a heavy mass.", "Values are capped at 50 mₑ. A heavier mass is only rough, and the interpolation's noise can make it far too light.", "These masses can depend strongly on the U, and with the same U two codes differed by a quarter in one of our tests. Real carriers in such a crystal may hop as small polarons, which are left out.", "The remaining notes are on the crystal's structure and ground state.", "In our tests on five chlorides and bromides, the gap in r²SCAN with a U was up to 1.5 eV too narrow. We have tested no fluoride, whose gap may be several eV too narrow.", "r²SCAN+U can choose the wrong magnetic order, or give one to a crystal that really has none."], "caution": "Some of these results are doubtful; see the notes after them.", "values": {"electron_mass_mₑ": 3.3, "electron_masses_by_direction_mₑ": {"along c": 1.7, "along a": 3.2, "along b": "over 50"}, "electron_density_of_states_mass_mₑ": 4.7, "effective_density_of_conduction_states_at_300_K_per_cm3": 2.6e+20, "distance_to_the_next_conduction_band_of_its_spin_eV": 0.21, "hole_mass_mₑ": 3.4, "hole_masses_by_direction_mₑ": {"along b": 1.4, "along c": 13, "along a": 20}, "hole_density_of_states_mass_mₑ": 6.6, "effective_density_of_valence_states_at_300_K_per_cm3": 4.3e+20, "distance_to_the_next_valence_band_of_its_spin_eV": 0.0}, "structure": {"cell": {"a": 7.534, "b": 7.707, "c": 9.976}, "sites": [["Cs", "4e", 0, 0.25, 0.653], ["Hg", "4c", 0.25, 0.25, 0.25], ["Ni", "4a", 0, 0, 0], ["F", "4e", 0, 0.25, 0.0476], ["F", "4e", 0, 0.25, 0.3571], ["F", "16j", 0.1707, 0.0214, 0.8726]], "relaxed_in": "r²SCAN+U (U = 2.4 eV on Ni)", "starting_structure": "a calculated one from the Alexandria database"}, "ground_state": {"method": "r²SCAN+U", "program": "dft", "energy_above_hull_meV_per_atom": 14, "magnetic_order": "antiferromagnetic"}, "notes_on_the_results": {"notes": ["Electrons: 1.68 mₑ along c, 3.18 along a and 340 along b, with a harmonic mean of 3.28. Their density-of-states mass, with all bands and valleys, is 4.70 mₑ. At the edge's own wavevector, the next band of its spin lies 0.43 eV higher. Among the states within 0.1 eV of the edge, that vertical distance falls to about 0.21 eV.", "The gap of these bands, 1.52 eV, is well under HSE06's, 3.32, but HSE06 can overstate the gaps of such compounds, so either may be the nearer.", "The magnetic cell is twice as large as the crystal's primitive cell. That folds the bands, so the next band can be the same one, brought from another wavevector."], "on_the_method": {"known_error": "We have no test on magnets or on bands as narrow as its electrons' and holes', whose masses depend strongly on the functional and the U, and whose real carriers often hop as small polarons."}}, "run_times": {"this_property": ["r²SCAN+U single point with band energies, 9 runs (36 atoms, 72 k-points, spin-polarised): from 16 s (bands at 2 k-points) to 3.7 min (bands at 158 k-points) on 16 vCPUs, summing to 23 min.", "BoltzTraP2, band interpolation and Boltzmann transport (36 atoms, 16 bands, 395 irreducible k-points): 4 s on 4 vCPUs (Intel Xeon).", "Together these used 6.1 vCPU-hours."]}}